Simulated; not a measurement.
{"formula": "SiF4", "space_group": "I-43m", "property": "refractive index and optical absorption", "method": {"name": "r²SCAN+rVV10 by independent particles, moved to HSE06's gap, without excitons, local fields, phonons or spin–orbit coupling", "program": "dft", "known_error": "In our tests on three crystals of molecules or rare-gas atoms the refractive index was 6 to 9% too high, partly because their relaxed cells are denser than the measured ones."}, "notes": ["The onsets rest on HSE06's gap, which is too narrow in such crystals, and leave out excitons, which lower a real edge and so take back much of that error, or reverse it. In our two tests, that gap lay 0.3 and 0.4 eV above the measured edge of absorption.", "Coordinates of k are in the reciprocal axes of the conventional cell.", "The remaining notes are on the crystal's structure and ground state.", "In a crystal of molecules, the gap in r²SCAN+rVV10 was typically 35 to 45% narrower than by G₀W₀ in our tests."], "caution": "The crystal's structure or ground state is in some doubt; see the notes after the results.", "structure": {"cell": {"a": 5.242}, "sites": [["Si", "2a", 0, 0, 0], ["F", "8c", 0.172, 0.172, 0.172]], "relaxed_in": "r²SCAN+rVV10", "starting_structure": "a measured one from the Crystallography Open Database"}, "values": {"refractive_index_at_long_wavelengths": 1.31, "electronic_permittivity": 1.72, "refractive_index_at_589_nm": 1.32, "abbe_number": 140, "onset_of_direct_absorption_at_1_per_μm_eV": 11.13, "onset_above_band_gap_eV": 0.82, "onset_of_direct_absorption_at_10_per_μm_eV": 11.4, "direct_absorption_at_589_nm_per_μm": 0, "efficiency_of_an_ideal_solar_cell_0.5_μm_thick_by_direct_absorption_percent": 0.0}, "ground_state": {"method": "r²SCAN+rVV10", "program": "dft", "energy_above_hull_meV_per_atom": 0, "magnetic_order": "none"}, "notes_on_the_results": {"notes": ["Every transition is moved up by 1.54 eV, which makes the least direct gap 11.13 eV, as in HSE06. The band gap in HSE06 is 10.31 eV, and without phonons nothing is absorbed between the two.", "The transition across r²SCAN+rVV10's least direct gap, at a point near k = (0.04, 0.04, 0), is weak: its Kane energy 2|p|²/m is 0.79 eV, as a mean over polarisations. That is summed over the 3 transitions within about 0.03 eV of the lowest. The first transition at that point whose mean Kane energy is 1 eV or more lies 0.08 eV higher.", "Up to 18 eV, the mean ε₂, smoothed by 0.1 eV, has peaks of 1.3 at 14.8 eV and 1.8 at 16.7 eV.", "The remaining notes are on the crystal's structure and ground state.", "Its volume ends 9% smaller than in the measured structure from which it began. The calculation leaves out thermal and zero-point expansion.", "Learned potentials relaxed some other structures of this formula and put them higher, and DFT didn't calculate them, so one may still be lower."]}, "run_times": {"this_property": ["HSE06 single point with band energies (5 atoms, 4×4×4 k-mesh, bands at 1 k-point): 3 s on 16 vCPUs (Intel Xeon 6975P-C).", "r²SCAN+rVV10 single point with independent-particle optics (5 atoms, 6×6×6 k-mesh, 38 bands, k·p interpolation between the k-points): 15 s on 4 vCPUs (AMD EPYC).", "r²SCAN+rVV10 single point with independent-particle optics (5 atoms, 6×6×6 k-mesh, 1 k-point for the optics, 16 empty bands): 6 s on 4 vCPUs (AMD EPYC).", "Together these used 2.2 vCPU-minutes."]}}